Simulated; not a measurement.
{"formula": "C2H12GaN2O11P3", "space_group": "Cc", "property": "band gap", "method": {"name": "HSE06, without phonons or spin–orbit coupling, but for the values that name the coupling", "program": "dft"}, "notes": ["Coordinates of k are in the reciprocal axes of the conventional cell."], "values": {"band_gap_eV": 7.0, "gap_type": "indirect, but nearly direct", "valence_top_at": "zone-boundary point k = (0, 1, 0)", "conduction_bottom_at": "Γ", "least_direct_gap_eV": 7.03, "least_direct_gap_at": "Γ", "band_gap_with_spin_orbit_eV": 7.0}, "structure": {"cell": {"a": 8.516, "b": 14.814, "c": 9.289, "beta": 107.51}, "sites": [["N", "4a", 0, 0.1635, 0], ["N", "4a", 0.1736, 0.253, 0.7047], ["H", "4a", 0.0263, 0.1991, 0.3648], ["H", "4a", 0.0233, 0.2114, 0.0857], ["H", "4a", 0.0855, 0.1125, 0.0364], ["H", "4a", 0.1208, 0.3154, 0.6739], ["H", "4a", 0.113, 0.2064, 0.6242], ["H", "4a", 0.1459, 0.0238, 0.3104], ["H", "4a", 0.2198, 0.284, 0.9341], ["H", "4a", 0.2553, 0.1692, 0.8942], ["H", "4a", 0.2933, 0.2563, 0.7011], ["H", "4a", 0.3853, 0.3631, 0.4906], ["H", "4a", 0.4193, 0.2383, 0.332], ["H", "4a", 0.4492, 0.348, 0.2668], ["Ga", "4a", 0.1699, 0.4907, 0.5605], ["C", "4a", 0.1732, 0.2271, 0.8589], ["C", "4a", 0.4997, 0.2976, 0.3538], ["P", "4a", 0.0737, 0.3663, 0.275], ["P", "4a", 0.4128, 0.0347, 0.2385], ["P", "4a", 0.436, 0.4389, 0.8865], ["O", "4a", 0.0175, 0.2696, 0.2386], ["O", "4a", 0.032, 0.4414, 0.8922], ["O", "4a", 0.0788, -0.002, 0.3767], ["O", "4a", 0.1605, 0.3768, 0.4442], ["O", "4a", 0.1805, 0.4017, 0.1828], ["O", "4a", 0.2395, 0.0659, 0.2155], ["O", "4a", 0.3161, 0.4221, 0.7312], ["O", "4a", 0.3691, 0.4759, 1.0071], ["O", "4a", 0.4067, 0.0757, 0.7333], ["O", "4a", 0.4809, 0.0643, 0.1114], ["O", "4a", 0.5145, 0.3436, 0.9457]], "relaxed_in": "r²SCAN+rVV10", "starting_structure": "a measured one from the Crystallography Open Database"}, "ground_state": {"method": "r²SCAN+rVV10", "program": "dft", "energy_above_hull_meV_per_atom": 28, "band_gap_eV": 5.71, "magnetic_order": "none"}, "notes_on_the_results": {"notes": ["Spin–orbit coupling doesn't change the gap in r²SCAN on this structure, and so is taken not to change HSE06's."], "on_the_method": {"known_error": "In our tests on 19 crystals other than halides to which it gave over 6 eV, HSE06 missed the measured gap, mostly an edge of absorption, by 0.65 eV on average, and was usually too narrow."}}, "run_times": {"this_property": ["HSE06 single point with band energies (62 atoms, 12 k-points, bands at 3 k-points): 58 s on 16 vCPUs (AMD EPYC).", "r²SCAN single point, 2 runs (62 atoms): 15 s (3×3×3 k-mesh) and 23 s (80 k-points) on 16 vCPUs (AMD EPYC).", "r²SCAN single point with band energies, 2 runs (62 atoms, 3×3×3 k-mesh): 24 s (bands at 20 k-points) and 47 s (bands at 58 k-points) on 16 vCPUs (AMD EPYC).", "r²SCAN+SOC single point with band energies (62 atoms, 3×3×3 k-mesh, with a search for the band edges over many further k-points): 2.4 min on 16 vCPUs (AMD EPYC).", "Together these used 83 vCPU-minutes.", "Of these, the runs added for a study of the band edges with spin–orbit coupling (methods run: r²SCAN, r²SCAN+SOC) used 67 vCPU-minutes.", "A calculation may also rest on runs that weren't added for it."]}}